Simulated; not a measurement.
{"molecule": "Ti(MeCp)H3", "what": "The cross section and rate for the ionisation of trihydrido(methylcyclopentadienyl)titanium by electrons, with its polarisability, in the gas", "formula": "C6H10Ti", "ligands": {"MeCp": "methylcyclopentadienyl"}, "about": "Each species is calculated as one molecule in vacuum, in its lowest form found. Molecules are chosen to fill series, and some have never been made.", "series": ["The ions of TiH3X, in the gas", "The ions of Ti(MeCp)X3, in the gas"], "method": {"structure": "The lowest form found of the neutral, a singlet, from starts that the learned potential OrbMol-v2 proposed. It was relaxed in ωB97X-D3(BJ), in PySCF.", "cross_section": "The binary-encounter-Bethe (BEB) model of Kim and Rudd (Phys. Rev. A 50, 3954), a formula with no fitted constant, on the binding and kinetic energies of Hartree–Fock orbitals from PySCF 2.15.1. Those are in def2-TZVP. The level with the largest share (99%) of the orbital that ωB97X-D3(BJ)'s ion lacks is moved to ωB97M-V's vertical ionisation energy, as is any that lies above that, and the others keep Hartree–Fock's energies, which are often too deep. The rates depend strongly on those levels, so they're rougher than the peak. It's the total over all the ions that a collision gives, but leaves out excitation followed by autoionisation. Orbitals of like energies are listed together. Atoms beyond Ne have that basis uncontracted, and SBKJC core potentials, after Huo and Kim (Chem. Phys. Lett. 319, 576). Ionisation from those cores is left out.", "on_G₀W₀'s_levels": "The same sum, on ωB97X-D3(BJ)'s orbitals in that basis, with their binding energies from PySCF's G₀W₀ (density-fitted, by analytic continuation), and with no level moved. Each estimates a band of the photoelectron spectrum, without spin–orbit coupling, though beyond about 20 eV a real band often breaks up into satellites. Levels that DFT puts deeper than 40 eV only keep DFT's energies, and are marked so. A level's make-up is Löwdin's, in the free atoms' orbitals.", "dipole_and_polarisability": "ωB97M-V without its VV10 term, in PySCF, with all electrons in x2c-TZVPPall and diffuse functions. The polarisability is the electronic part alone, from the dipole in small static fields."}, "checks_against_measurements": ["On 1 measured peak cross section of a transition metal's compound, BEB on Hartree–Fock's levels is off by 0.30 Å² (2.0%), but that is too few to judge. BEB on G₀W₀'s levels is off by 9.7%.", "The rates, and the cross sections away from the peak, aren't checked.", "On 23 measured first photoelectron bands of transition metals' compounds (mostly closed shells), G₀W₀ is off by a mean of 0.25 eV (2.6%) and at most 0.7 eV, which passes the limit of 5% that was set beforehand. Their deeper levels aren't checked.", "On 16 measured polarisabilities (of hydrides, halides, three metallocenes and OsO4), ωB97M-V is off by a mean of 0.31 Å³ (3.6%), which passes the limit of 6% that was set beforehand, as do its trends. It had no case like this one, so this counts as unchecked."], "vertical_ionisation_energy_eV": {"ωB97M-V": 9.33, "PBE0-D3(BJ)": 9.26, "r²SCAN-D4": 9.18, "B2GP-PLYP-D3(BJ)": 9.43, "CCSD(T)": 9.47}, "Hartree–Fock_orbitals_[binding_eV,kinetic_eV,electrons]": [[9.7, 35.6, 2, "moved to the ionisation energy"], [9.9, 35.8, 2], [11.2, 29.9, 4], [11.3, 20.8, 2], [14.1, 35.0, 2], [14.7, 38.5, 2], [14.8, 26.2, 2], [15.3, 35.7, 2], [15.7, 34.3, 2], [16.2, 29.3, 2], [16.5, 24.0, 2], [19.1, 31.2, 2], [20.4, 33.2, 2], [20.9, 35.4, 2], [25.1, 39.2, 2], [26.9, 41.5, 2], [28.3, 38.6, 2], [32.8, 38.7, 2], [51.5, 66.3, 6], [81.9, 37.6, 2], [306.3, 435.9, 12]], "BEB_cross_section_Å²": {"10 eV": 0.103, "12 eV": 0.901, "15 eV": 2.73, "20 eV": 6.48, "30 eV": 12.0, "50 eV": 16.5, "70 eV": 17.4, "100 eV": 17.0, "200 eV": 13.5, "500 eV": 7.93, "1000 eV": 4.82}, "its_peak": {"eV": 74, "Å²": 17.5}, "BEB_rate_coefficient_for_Maxwellian_electrons_m³_per_s": {"kT = 2 eV": {"value": 4.8e-16, "with_the_methods'_highest_and_lowest_ionisation_energies": [4.6e-16, 4.9e-16]}, "kT = 3 eV": {"value": 3.8e-15, "with_the_methods'_highest_and_lowest_ionisation_energies": [3.7e-15, 3.8e-15]}, "kT = 5 eV": {"value": 2.4e-14, "with_the_methods'_highest_and_lowest_ionisation_energies": [2.4e-14, 2.4e-14]}, "kT = 10 eV": {"value": 1.2e-13, "with_the_methods'_highest_and_lowest_ionisation_energies": [1.2e-13, 1.2e-13]}}, "on_G₀W₀'s_levels": {"G₀W₀_levels_[binding_eV,kinetic_eV,electrons,make-up]": [[9.5, 39.6, 4, "76% C 2p"], [10.1, 34.5, 4, "59% H 1s, 32% Ti 3d"], [10.4, 22.5, 2, "59% H 1s, 21% Ti 4s"], [13.0, 35.9, 2, "71% C 2p, 27% H 1s"], [13.4, 39.4, 2, "86% C 2p"], [13.7, 27.2, 2, "72% C 2p, 21% H 1s"], [14.0, 36.6, 2, "74% C 2p, 22% H 1s"], [14.3, 35.3, 2, "69% C 2p, 27% H 1s"], [15.0, 29.7, 2, "62% C 2p, 31% H 1s"], [15.1, 24.8, 2, "76% C 2p"], [17.3, 33.0, 2, "61% C 2p, 21% H 1s"], [18.2, 32.8, 2, "52% C 2p, 24% H 1s"], [18.6, 36.0, 2, "52% C 2p, 23% C 2s"], [21.9, 40.2, 2, "46% C 2s, 29% C 2p"], [23.0, 42.3, 2, "54% C 2s, 30% C 2p"], [24.4, 39.3, 2, "57% C 2s, 24% C 2p"], [27.6, 39.6, 2, "64% C 2s, 24% C 2p"], [44.3, 65.3, 6, "98% Ti 3p", "DFT's"], [69.6, 37.0, 2, "96% Ti 3s", "DFT's"], [280.3, 435.4, 12, "99% C 1s", "DFT's"]], "BEB_cross_section_Å²": {"10 eV": 0.124, "12 eV": 1.36, "15 eV": 3.63, "20 eV": 8.06, "30 eV": 14.2, "50 eV": 18.9, "70 eV": 19.8, "100 eV": 19.2, "200 eV": 15.1, "500 eV": 8.83, "1000 eV": 5.35}, "its_peak": {"eV": 72, "Å²": 19.8}, "BEB_rate_coefficient_for_Maxwellian_electrons_m³_per_s": {"kT = 2 eV": 6.5e-16, "kT = 3 eV": 4.9e-15, "kT = 5 eV": 3e-14, "kT = 10 eV": 1.5e-13}, "agreement": "Its first level, at 9.43 eV, is 1% above ωB97M-V's vertical ionisation energy. Its peak is 14% above that on Hartree–Fock's levels, and its rate at kT = 3 eV is 31% above theirs."}, "in_ωB97M-V": {"dipole_moment_D": 2.47, "mean_polarisability_Å³": 15.8}, "atoms_in_ωB97X-D3(BJ)_Å": "Ti 0.000 0.000 0.000; C 1.740 0.469 -1.467; C 1.711 1.495 -0.485; C 1.387 2.941 -0.723; C 2.001 0.895 0.770; C 2.191 -0.495 0.564; C 2.030 -0.759 -0.817; H 1.545 0.605 -2.530; H 0.942 3.397 0.173; H 0.680 3.053 -1.558; H 2.301 3.505 -0.973; H 2.040 1.417 1.725; H 2.379 -1.241 1.337; H 2.072 -1.741 -1.287; H -0.828 0.439 -1.428; H -0.515 0.981 1.299; H -0.292 -1.646 0.363", "run_times": ["ωB97X-D3(BJ) relaxations of a neutral species, with its vibrations, and its single points in four functionals and with spin–orbit coupling, and its ions at that structure, its Hartree–Fock orbitals and its dipole in small fields, in PySCF (17 atoms): 604 s on 8 vCPUs (AMD EPYC).", "ωB97X-D3(BJ) single points of a neutral and its cation, with the neutral's Hartree–Fock orbitals and G0W0 levels, in PySCF (17 atoms): 114 s on 8 vCPUs (AMD EPYC)."]}